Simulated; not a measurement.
{"formula": "Ba2SmInS5", "space_group": "Cmc2_1", "property": "band gap", "method": {"name": "HSE06, without phonons or spin–orbit coupling", "program": "our DFT code", "known_error": "In our tests on six semiconductors with 4f electrons in the core, HSE06's gap was narrower than the measured one, mostly an edge of absorption, by 0.35 eV on average and by up to 0.6."}, "notes": ["Real 4f levels can lie within the gap, and absorb light below it.", "The gap with spin–orbit coupling isn't calculated, since our PAW files with 4f electrons in the core are only scalar-relativistic.", "Spin–orbit coupling, which is left out, may narrow this gap.", "The remaining notes are on the crystal's structure and ground state.", "Sm is calculated as trivalent, with its 4f electrons held in the core, so their moment and levels are left out. Its PAW file is pslibrary's, regenerated with an added f projector that was set by agreement with VASP.", "Sm's empty 4f level may really lie below the conduction band, and narrow the gap."], "structure": {"cell": {"a": 4.158, "b": 18.07, "c": 12.89}, "sites": [["Ba", "4a", 0, 0.114, 0], ["Ba", "4a", 0, 0.1329, 0.3706], ["Sm", "4a", 0, 0.2125, 0.6655], ["In", "4a", 0, 0.4528, 0.2414], ["S", "4a", 0, 0.0488, 0.6337], ["S", "4a", 0, 0.2891, 0.0241], ["S", "4a", 0, 0.3172, 0.3121], ["S", "4a", 0, 0.3605, 0.6825], ["S", "4a", 0, 0.4942, 0.9125]], "relaxed_in": "r²SCAN+rVV10", "starting_structure": "a calculated one from the Alexandria database"}, "values": {"band_gap_eV": 2.62, "gap_type": "direct", "valence_top_at": "Γ", "conduction_bottom_at": "Γ", "least_direct_gap_eV": 2.62, "band_gap_with_spin_orbit_eV": null}, "ground_state": {"method": "r²SCAN+rVV10", "program": "our DFT code", "energy_above_hull_meV_per_atom": 7, "band_gap_eV": 2.05, "magnetic_order_without_4f_moments": "none"}, "run_times": {"this_property": ["Our DFT code, HSE06 single point with band energies (18 atoms, 20 k-points, bands at 3 k-points): 2.2 min on 16 vCPUs (AMD EPYC)."]}}